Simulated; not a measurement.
{"material": "amorphous Si₆₁Mg₂₈Al₁₁ oxide", "nominal_atomic_percent": {"Al": 4.13, "Mg": 10.51, "O": 62.48, "Si": 22.89}, "how_its_cells_were_made": "The learned potential PET-MAD-S 1.6 cooled 6 melts of about 100 atoms (starting temperature 3400 to 4400 K) at 76 to 96 K/ps, with its pressure corrected to DFT's, to 45% of their starting temperature, and then to 300 K in a few ps. VASP, in r²SCAN+rVV10 without spin, then relaxed each glass's atoms and volume at 0 K. Springs kept the hot anions from pairing. So fast a quench leaves more disorder than a real glass has, and the composition may really crystallise or unmix.", "cell": "Number 1 of 6. One cell's values scatter about the glass's.", "atoms_in_the_cell": {"Al": 4, "Mg": 11, "O": 63, "Si": 23}, "structure": {"method": "A learned potential's quench, last relaxed in r²SCAN+rVV10 by our DFT code.", "cubic_cell_side_angstrom": 10.801, "positions_angstrom": {"Al": [[9.97, 7.89, 1.24], [4.07, 9.68, 3.33], [8.59, 0.14, 10.73], [8.52, 6.49, 4.87]], "Mg": [[0.77, 4.84, 5.03], [10.65, 7.19, 6.78], [2.8, 6.41, 6.33], [3.55, 1.92, 2.64], [3.49, 2.95, 10.53], [8.74, 2.86, 0.79], [5.91, 6.73, 8.13], [9.74, 4.8, 2.98], [8.57, 6.59, 9.86], [6.62, 4.28, 2.48], [3.16, 5.65, 9.95]], "O": [[8.05, 9.58, 7.15], [6.9, 5.71, 9.42], [5.56, 10.56, 3.15], [3.92, 8.3, 2.3], [0.98, 0.13, 5.42], [5.85, 6.53, 1.89], [2.56, 4.58, 5.71], [0.08, 3.65, 7.06], [7.95, 6.11, 3.18], [7.09, 3.99, 0.61], [6.55, 0.77, 7.96], [5.86, 8.99, 8.63], [3.39, 5.65, 2.43], [1.62, 10.77, 7.97], [5.74, 9.63, 6.17], [4.26, 7.13, 9.4], [1.58, 0.15, 0.39], [8.23, 7.44, 0.9], [10.51, 7.08, 2.69], [6.2, 3.19, 8.97], [3.61, 9.68, 10.04], [3.95, 0.33, 6.95], [7.41, 10.53, 1.13], [7.3, 8.67, 3.0], [9.87, 4.51, 1.03], [9.02, 9.71, 9.56], [8.34, 2.8, 7.54], [4.6, 2.87, 5.85], [2.51, 2.37, 4.29], [4.76, 6.08, 6.71], [10.58, 4.67, 9.4], [9.13, 7.4, 8.17], [0.91, 9.12, 3.67], [5.26, 2.92, 3.14], [4.03, 1.14, 0.82], [4.85, 6.84, 4.26], [1.62, 5.43, 0.59], [9.66, 5.19, 4.98], [10.58, 9.25, 7.27], [3.55, 8.64, 7.47], [10.43, 6.87, 10.67], [3.51, 9.2, 4.94], [9.54, 2.27, 5.14], [7.1, 6.72, 5.88], [8.04, 1.64, 9.94], [6.15, 4.65, 4.7], [2.35, 2.34, 6.98], [1.19, 6.93, 5.12], [1.19, 6.02, 7.61], [2.27, 4.12, 9.03], [0.95, 4.64, 3.1], [10.17, 1.05, 7.32], [6.98, 2.18, 5.03], [4.65, 4.53, 10.48], [9.65, 7.86, 5.04], [8.38, 3.08, 2.89], [3.17, 1.36, 9.34], [8.16, 0.43, 3.54], [2.65, 3.27, 1.48], [9.9, 1.18, 0.63], [2.79, 0.06, 3.15], [0.39, 0.71, 2.81], [10.3, 9.56, 1.18]], "Si": [[8.3, 1.96, 4.1], [0.21, 7.75, 4.1], [1.33, 10.68, 3.84], [0.06, 5.31, 0.07], [4.12, 9.66, 6.3], [5.7, 6.05, 5.4], [9.72, 2.5, 6.75], [0.42, 10.71, 6.9], [4.42, 6.85, 2.69], [7.3, 2.08, 8.58], [7.3, 7.26, 2.21], [0.21, 0.2, 1.28], [2.79, 1.06, 7.79], [2.13, 4.67, 2.04], [5.68, 3.06, 4.69], [9.17, 9.01, 8.14], [6.56, 10.03, 7.49], [3.11, 0.3, 10.67], [4.24, 8.66, 8.98], [0.93, 4.53, 8.23], [2.99, 3.04, 5.62], [7.08, 10.3, 2.69], [6.21, 4.38, 10.11]]}}, "density": {"method": "The volume that VASP's r²SCAN+rVV10 gave after the learned potential's quench.", "known_error": "It was 4% from the measured density (root mean square) in 45 oxide glasses and dense films.", "g_per_cm3": 2.67}, "thermal_conductivity": {"method": "Calculated by the harmonic theory of Allen and Feldman, in r²SCAN+rVV10 without spin, by our plane-wave PAW DFT code. That relaxed the cell's atoms again at its volume, to 0.003 eV/Å, and found its force constants by perturbation theory, at 500 eV and Γ. They were interpolated to 4×4×4 wavevectors, with the long-ranged forces of the Born charges. A mode's diffusivity sums its couplings to the others by the heat flux, and we gave that sum's delta function a Gaussian's standard deviation of 1.4 meV, which is four spacings of the lower half of the modes. The modes have Bose–Einstein statistics, and the structure is frozen at every temperature. Anharmonicity, the long free paths of sound waves, any electrons' heat and a film's interfaces are left out.", "known_error": "It usually reads low, and it failed its check on films. For about 55 bulk oxide glasses at room temperature, it gave a median 0.8 of the measured value, and 0.65 to 1.1 for eight in ten. About a quarter of those were measured as diffusivities, which we multiplied by our own heat capacities. For 19 oxide and nitride films the median was 0.8 too, but that range was 0.5 to 1.6, and it predicted the changes between one laboratory's films no better than assuming none. In–Zn and In–Ga–Zn oxides read 0.45 to 0.75, and no oxide of Hf or Zr could be checked. Other temperatures are nearly unchecked, and the cold values can be much lower still, as Si₃N₄'s was at 100 K.", "at_300_k_w_per_m_k": 1.0, "along_x_y_and_z_at_300_k_w_per_m_k": [1.11, 0.919, 0.981], "by_temperature_w_per_m_k": {"100 K": 0.469, "150 K": 0.675, "200 K": 0.821, "250 K": 0.925, "300 K": 1.0, "400 K": 1.11, "500 K": 1.17, "600 K": 1.21}}, "dielectric_response": {"method": "Perturbation theory in r²SCAN+rVV10 by our DFT code, on a shifted 2×2×2 mesh, with the ions' part from the harmonic modes at Γ. One soft mode can dominate that part in a cell.", "known_error": "These weren't themselves checked against measurements. In 356 oxide cells both constants were a median 2% above those of a method in VASP, whose static constant erred by about 25% against measured oxides. That one was 1.6 to 1.8 times too high for five of nine films with much La or Zr, and only 0.4 to 0.6 of the four highest measured constants, those of Nb₂O₅, SrTa₂O₆, LaLuO₃ and a bismuth borate.", "electronic_dielectric_constant": 2.47, "static_dielectric_constant": 6.08, "mean_born_charges_e": {"Al": 2.66, "Mg": 2.05, "O": -1.68, "Si": 3.15}}, "run_times": ["r²SCAN+rVV10 relaxation, perturbation theory with a field and Allen–Feldman sums in our DFT code (101 atoms): 292 s on 16 vCPUs (AMD EPYC)."]}